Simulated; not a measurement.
{"series": "Crystals in P6_3/mmc with 2 Sn and 2 X in the primitive cell (further candidates)", "what_changes": "the element X, and at times its site or the structure's type", "about": "These values are gathered from the members' own records, and the series may have further members that aren't given here. A pair of members is compared in the methods that have both. The methods disagree on it if two put it in opposite orders, each by more than any stated margin, and it's otherwise too close to tell if one is within that margin. Signs are counted likewise. A percentage is null where the mean size is within the margin. Agreement between methods doesn't show that they're right.", "quantities": [{"quantity": "the mean ρλ at 295 K, in 1e-16 Ω m²", "methods_and_checks": ["Plane-wave PAW DFT in our DFT code, on perfect crystals, each at its functional's own 0 K lattice."], "members": [{"member": "CuSn (space group P6_3/mmc)", "r²SCAN": 9.22, "PBEsol": 8.99, "RPBE": 9.28, "r²SCAN with spin–orbit coupling": 9.26, "LAK": 9.57, "TASK": 9.22, "HSE06": 9.11, "r²SCAN in VASP": 9.35}, {"member": "IrSn (space group P6_3/mmc)", "note": "In HSE06 the program warned of a possible lower state, with a gap or unpaired spins, though true metals can get that warning too. A search of the primitive cell found none.", "r²SCAN": 11.1, "PBEsol": 10.9, "RPBE": 11.4, "r²SCAN with spin–orbit coupling": 11.4, "LAK": 11.2, "TASK": 11.2, "HSE06": 11.4, "r²SCAN in VASP": 11.2}, {"member": "AuSn (space group P6_3/mmc)", "r²SCAN": 11.1, "PBEsol": 11.0, "RPBE": 11.5, "r²SCAN with spin–orbit coupling": 11.5, "LAK": 11.2, "TASK": 11.1, "HSE06": 11.0}], "agreement": {"margin": 0.05, "all methods": {"on_each_member's_sign": {"agree": 3, "disagree": 0}, "on_each_pair's_order": {"agree": 2, "disagree": 1}}, "PBEsol against r²SCAN": {"on_each_member's_sign": {"agree": 3, "disagree": 0}, "on_each_pair's_order": {"agree": 2, "disagree": 0, "too_close_to_tell": 1}, "mean_difference": -0.177, "mean_absolute_difference_as_percent_of_the_mean_size": 1.7, "mean_absolute_difference_in_changes_between_members_as_percent_of_their_mean_size": 6.9}, "RPBE against r²SCAN": {"on_each_member's_sign": {"agree": 3, "disagree": 0}, "on_each_pair's_order": {"agree": 2, "disagree": 0, "too_close_to_tell": 1}, "mean_difference": 0.253, "mean_absolute_difference_as_percent_of_the_mean_size": 2.4, "mean_absolute_difference_in_changes_between_members_as_percent_of_their_mean_size": 18.1}, "r²SCAN with spin–orbit coupling against r²SCAN": {"on_each_member's_sign": {"agree": 3, "disagree": 0}, "on_each_pair's_order": {"agree": 2, "disagree": 0, "too_close_to_tell": 1}, "mean_difference": 0.247, "mean_absolute_difference_as_percent_of_the_mean_size": 2.4, "mean_absolute_difference_in_changes_between_members_as_percent_of_their_mean_size": 19.1}, "LAK against r²SCAN": {"on_each_member's_sign": {"agree": 3, "disagree": 0}, "on_each_pair's_order": {"agree": 2, "disagree": 0, "too_close_to_tell": 1}, "mean_difference": 0.183, "mean_absolute_difference_as_percent_of_the_mean_size": 1.8, "mean_absolute_difference_in_changes_between_members_as_percent_of_their_mean_size": 13.3}, "TASK against r²SCAN": {"on_each_member's_sign": {"agree": 3, "disagree": 0}, "on_each_pair's_order": {"agree": 2, "disagree": 0, "too_close_to_tell": 1}, "mean_difference": 0.0333, "mean_absolute_difference_as_percent_of_the_mean_size": 0.3, "mean_absolute_difference_in_changes_between_members_as_percent_of_their_mean_size": 5.3}, "HSE06 against r²SCAN": {"on_each_member's_sign": {"agree": 3, "disagree": 0}, "on_each_pair's_order": {"agree": 2, "disagree": 0, "too_close_to_tell": 1}, "mean_difference": 0.03, "mean_absolute_difference_as_percent_of_the_mean_size": 1.6, "mean_absolute_difference_in_changes_between_members_as_percent_of_their_mean_size": 21.8}, "r²SCAN in VASP against r²SCAN": {"on_each_member's_sign": {"agree": 2, "disagree": 0}, "on_each_pair's_order": {"agree": 1, "disagree": 0}, "mean_difference": 0.115, "mean_absolute_difference_as_percent_of_the_mean_size": 1.1, "mean_absolute_difference_in_changes_between_members_as_percent_of_their_mean_size": 1.6}}}, {"quantity": "the bulk's mean phonon-limited resistivity at 295 K, in µΩ cm", "methods_and_checks": ["Plane-wave PAW DFT in our DFT code, on perfect crystals, each at its functional's own 0 K lattice. The linearised Boltzmann equation was solved with harmonic phonons and their couplings from density-functional perturbation theory. It leaves out thermal expansion, anharmonicity, defects, and scattering by other electrons or by spins. A mean resistivity is that of the mean conductivity. A mean free path is the Fermi surface's ρλ over the resistivity, unless it's weighted by the current. This method missed its lab check. At room temperature the main method differed from the measured phonon-limited resistivities of 10 compounds by a factor of 1.6 on average (7 too low). Studies of one compound can differ by 70%. It differed from 16 less certain values, most of which include defects' resistance, by a factor of 1.9 on average (15 too low)."], "members": [{"member": "CuSn (space group P6_3/mmc)", "r²SCAN": 5.84, "PBEsol": 5.36, "RPBE": 7.02, "r²SCAN with spin–orbit coupling": 6.03}, {"member": "IrSn (space group P6_3/mmc)", "r²SCAN": 9.56, "PBEsol": 9.4, "RPBE": 10.5, "r²SCAN with spin–orbit coupling": 12.1}, {"member": "AuSn (space group P6_3/mmc)", "r²SCAN": 11.7, "PBEsol": 10.7, "RPBE": 13.3, "r²SCAN with spin–orbit coupling": 12.8}], "agreement": {"margin": 0.05, "all methods": {"on_each_member's_sign": {"agree": 3, "disagree": 0}, "on_each_pair's_order": {"agree": 3, "disagree": 0}}, "PBEsol against r²SCAN": {"on_each_member's_sign": {"agree": 3, "disagree": 0}, "on_each_pair's_order": {"agree": 3, "disagree": 0}, "mean_difference": -0.547, "mean_absolute_difference_as_percent_of_the_mean_size": 6.1, "mean_absolute_difference_in_changes_between_members_as_percent_of_their_mean_size": 14.3}, "RPBE against r²SCAN": {"on_each_member's_sign": {"agree": 3, "disagree": 0}, "on_each_pair's_order": {"agree": 3, "disagree": 0}, "mean_difference": 1.24, "mean_absolute_difference_as_percent_of_the_mean_size": 13.7, "mean_absolute_difference_in_changes_between_members_as_percent_of_their_mean_size": 11.3}, "r²SCAN with spin–orbit coupling against r²SCAN": {"on_each_member's_sign": {"agree": 3, "disagree": 0}, "on_each_pair's_order": {"agree": 3, "disagree": 0}, "mean_difference": 1.28, "mean_absolute_difference_as_percent_of_the_mean_size": 14.1, "mean_absolute_difference_in_changes_between_members_as_percent_of_their_mean_size": 40.1}}}, {"quantity": "the mean resistivity of a 10 nm square line with diffuse walls at 295 K, in µΩ cm", "methods_and_checks": ["Plane-wave PAW DFT in our DFT code, on perfect crystals, each at its functional's own 0 K lattice. Each film or square line is a flawless single crystal at 295 K, with the bulk's bands, and with walls that are assumed to scatter every electron diffusely. Grain boundaries, liners, surface states and confinement are left out, so the narrowest widths only show that model's limit. It's solved in the relaxation-time approximation, in which each state takes the transport time of the nearest patch of the Fermi surface in the bulk's full Boltzmann solution for scattering by phonons. A mean is over 192 evenly spread orientations, as for long grains in series. This model passed its lab check on elemental metals' films. With diffuse faces the main method differed from 16 measured rises in resistivity of thin single-crystal films, of 6 elemental metals and nearly all from one laboratory, by 39% on average (12 too low), where our limit for passing is 50%, and gave about half of the one magnet's. It differed from 12 less certain values by a factor of 1.5 on average. An earlier study of this model missed a stricter limit on more films. Lines are unchecked. No compound has a firm check."], "members": [{"member": "CuSn (space group P6_3/mmc)", "r²SCAN": 15.0, "PBEsol": 14.3, "RPBE": 16.2, "r²SCAN with spin–orbit coupling": 15.2}, {"member": "IrSn (space group P6_3/mmc)", "r²SCAN": 22.3, "PBEsol": 21.8, "RPBE": 23.2, "r²SCAN with spin–orbit coupling": 25.7}, {"member": "AuSn (space group P6_3/mmc)", "r²SCAN": 22.5, "PBEsol": 21.4, "RPBE": 24.5, "r²SCAN with spin–orbit coupling": 24.1}], "agreement": {"margin": 0.2, "all methods": {"on_each_member's_sign": {"agree": 3, "disagree": 0}, "on_each_pair's_order": {"agree": 2, "disagree": 1}}, "PBEsol against r²SCAN": {"on_each_member's_sign": {"agree": 3, "disagree": 0}, "on_each_pair's_order": {"agree": 2, "disagree": 0, "too_close_to_tell": 1}, "mean_difference": -0.767, "mean_absolute_difference_as_percent_of_the_mean_size": 3.8, "mean_absolute_difference_in_changes_between_members_as_percent_of_their_mean_size": 8.0}, "RPBE against r²SCAN": {"on_each_member's_sign": {"agree": 3, "disagree": 0}, "on_each_pair's_order": {"agree": 2, "disagree": 0, "too_close_to_tell": 1}, "mean_difference": 1.37, "mean_absolute_difference_as_percent_of_the_mean_size": 6.9, "mean_absolute_difference_in_changes_between_members_as_percent_of_their_mean_size": 14.7}, "r²SCAN with spin–orbit coupling against r²SCAN": {"on_each_member's_sign": {"agree": 3, "disagree": 0}, "on_each_pair's_order": {"agree": 2, "disagree": 0, "too_close_to_tell": 1}, "mean_difference": 1.73, "mean_absolute_difference_as_percent_of_the_mean_size": 8.7, "mean_absolute_difference_in_changes_between_members_as_percent_of_their_mean_size": 42.7}}}]}